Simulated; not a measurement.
{"formula": "VWMo6", "space_group": "P4/mmm", "property": "relaxed structure and formation energy", "method": {"name": "r²SCAN", "program": "our DFT code", "known_error": "On alloys and other crystals with few anions or none in our tests, it missed measured formation enthalpies by 0.05 eV per atom and volumes by 1.5% on average. Its competing phases and elements may have used one too. Put on one zero, their energies agreed within 0.13 meV per atom in nine of ten, but about one magnetic run in fifty ended in another state."}, "notes": ["A learned potential took the relaxation's first steps, and DFT finished it. No distortion of lower symmetry was looked for, except any that an order of spins or orbitals brings, so the crystal may be unstable against one.", "The values with spin–orbit coupling rest on a further run, with no atom moved. All the others leave it out.", "The hull is built from a list of measured and predicted phases of these elements, in the same method. Most of those were relaxed by a learned potential and then loosely by DFT, which in a few left the potential's cell as it was.", "In our tests the cohesive energies of 22 transition metals missed by 0.4 eV per atom on average, and a compound carries its elements' errors in proportion.", "The states at the Fermi level are averaged over about 0.1 eV.", "A label such as Mo1 counts that element's sites, in the structure's order.", "The formation energy is relative to bcc V, bcc W and bcc Mo.", "Our list of phases has no other structure of this formula, so none was compared."], "values": {"formation_energy_eV_per_atom": -0.06, "energy_above_hull_meV_per_atom": 2, "cohesive_energy_eV_per_atom": 5.86, "band_gap_eV": 0.0, "states_at_fermi_level_per_eV_per_atom": 0.46, "unenhanced_sommerfeld_coefficient_mJ_per_K2_per_mol_of_atoms": 1.09, "density_g_per_cm3": 10.95, "volume_Å3_per_atom": 15.36, "magnetic_order": "none", "formation_energy_with_spin_orbit_eV_per_atom": -0.057, "band_gap_with_spin_orbit_eV": 0.0, "states_at_fermi_level_with_spin_orbit_per_eV_per_atom": 0.46, "dimensions_of_bonding": 3, "is_polar": false, "nearest_neighbours_Å": {"Mo–Mo": 2.7, "V–Mo": 2.7, "W–Mo": 2.72}, "neighbours": {"V": "14 Mo (8 at 2.70 and 6 at 3.13 Å)", "W": "14 Mo (8 at 2.72 and 6 at 3.13 Å)", "Mo1": "8 Mo at 2.72 Å, 4 W at 3.13 Å and 2 V at 3.13 Å", "Mo2": "8 Mo at 2.70 Å, 4 V at 3.13 Å and 2 W at 3.13 Å", "Mo3": "2 V at 2.70 Å, 10 Mo (4 at 2.70 to 2.72 and 6 at 3.10 to 3.17 Å) and 2 W at 2.72 Å"}, "lowest_mixture_of_other_formulas": [{"formula": "VWMo4", "space_group": "Cmmm", "share_of_atoms": 0.5, "formation_energy_eV_per_atom": -0.082, "structure_is_from": "Alexandria"}, {"formula": "VMo11", "space_group": "Immm", "share_of_atoms": 0.4, "formation_energy_eV_per_atom": -0.041, "structure_is_by_analogy": true}, {"formula": "VW5Mo6", "space_group": "Immm", "share_of_atoms": 0.1, "formation_energy_eV_per_atom": -0.048, "structure_is_from": "Alexandria"}], "energy_above_that_mixture_meV_per_atom": 2}, "structure": {"cell": {"a": 4.43, "c": 6.265}, "sites": [["V", "1a", 0, 0, 0], ["W", "1d", 0.5, 0.5, 0.5], ["Mo", "1b", 0, 0, 0.5], ["Mo", "1c", 0.5, 0.5, 0], ["Mo", "4i", 0, 0.5, 0.2474]], "relaxed_in": "r²SCAN", "before_relaxation": {"source": "a calculated one from the Open Quantum Materials Database", "space_group": "P4/mmm", "cell": {"a": 4.447, "c": 6.287}, "sites": [["V", "1a", 0, 0, 0], ["W", "1d", 0.5, 0.5, 0.5], ["Mo", "1b", 0, 0, 0.5], ["Mo", "1c", 0.5, 0.5, 0], ["Mo", "4i", 0, 0.5, 0.2468]]}}, "repeats": [{"of": "relaxation and ground state", "report": ["VASP relaxed VWMo₆ again in r²SCAN, from our DFT code's structure but with its own starting spins, with VASP's own PAW files and energies of the elements. Our DFT code's values are in brackets.", "It has space group P4/mmm, with a = 4.434 Å (4.430 Å), c = 6.251 Å (6.265 Å).", "Formation energy: −0.068 eV per atom (−0.060).", "Volume: 15.37 Å³ per atom (15.36).", "Gap: 0.00 eV (0.00)."], "run_times": {"this_calculation": ["The learned potential PET-OMat, finite-difference Hessian to precondition DFT's relaxation, 2 runs (8 atoms): 8 to 9 s each on 4 vCPUs (Intel Xeon)."]}}], "notes_on_the_results": {"notes": ["The relaxed crystal is itself among the listed phases, one from OQMD.", "No lower state came from starting with parallel or opposed spins."]}, "run_times": {"relaxation_and_ground_state": ["The learned potential PET-OMat, first guess at the structure, which DFT may not use (8 atoms): 6 s on 4 vCPUs (Intel Xeon).", "Our DFT code, r²SCAN single point, 9 runs: from 10 s (8 atoms, 256 k-points, light settings) to 27 s (16 atoms, 128 k-points, spin-polarised, light settings) on 4 vCPUs (AMD EPYC), summing to 2.7 min.", "Our DFT code, r²SCAN single point (16 atoms, 128 k-points, spin-polarised, light settings): 14 s on 16 vCPUs (AMD EPYC).", "Our DFT code, r²SCAN relaxation (8 atoms, 294 k-points, 5 steps): 16 s on 4 vCPUs (AMD EPYC).", "Our DFT code, r²SCAN relaxation (8 atoms, 720 k-points, 4 steps): 10 s on 16 vCPUs (AMD EPYC).", "Our DFT code, r²SCAN single point with band energies (8 atoms, 392 k-points, bands at 186 k-points): 16 s on 4 vCPUs (AMD EPYC).", "Our DFT code, r²SCAN single point with density of states (8 atoms, 245 k-points, 1,960-point k-mesh for the density of states): 11 s on 4 vCPUs (AMD EPYC).", "Our DFT code, r²SCAN+SOC single point with density of states (8 atoms, 245 k-points, 1,960-point k-mesh for the density of states): 24 s on 16 vCPUs (AMD EPYC).", "Together these used 27 vCPU-minutes."]}}